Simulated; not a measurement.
{"series": "surface segregation, as the top layers change (dopant: N; crystal: Si; face: (001)-2×1; cover: none)", "what_changes": "the top layers", "about": "These values are gathered from the members' own records, and the series may have further members that aren't given here. A pair of members is compared in the methods that have both. The methods disagree on it if two put it in opposite orders, each by more than any stated margin, and it's otherwise too close to tell if one is within that margin. Signs are counted likewise. A percentage is null where the mean size is within the margin. Agreement between methods doesn't show that they're right.", "quantities": [{"quantity": "the segregation energy from a deep layer to the lowest site in the outermost layer of the atoms that it replaces, with any cover left in place, in eV", "methods_and_checks": ["Plane-wave PAW DFT on slabs in the DFT code, with no zero-point terms. The structures were relaxed with r²SCAN+rVV10, and any other method is a single point on those. This sort of step missed our check against measurements. Against 6 measured segregation enthalpies on Si(001) and Ge(001), r²SCAN+rVV10 was off by 0.29 eV on average (53% of their mean size), and too low in 4. On the same structures the error was 0.30 eV (53%) in HSE06-D3(BJ), 0.26 eV (47%) in rev-vdW-DF2, 0.28 eV (51%) in RPBE. Of 9 differences over 0.3 eV between those cases, r²SCAN+rVV10 had the right sign in 8, and was off by 0.39 eV (72%) on average. The references are all one laboratory's, from growth that may not have reached equilibrium, and no compound was checked. RPBE has no dispersion term, so can put a state that dispersion binds, as it does a large adsorbed molecule, far too high. The methods' agreement is therefore also counted without it. "], "members": [{"member": "the crystal's own", "note": "Its own record lists a doubt.", "r²SCAN+rVV10": -2.42, "HSE06-D3(BJ)": -2.29, "rev-vdW-DF2": -2.18, "RPBE": -2.17}, {"member": "with its top layer of As, where the dopant replaces only Si, whose outermost layer is the buried second one", "note": "Its own record lists a doubt.", "r²SCAN+rVV10": 0.13, "HSE06-D3(BJ)": 0.16, "rev-vdW-DF2": 0.1, "RPBE": 0.06}, {"member": "with its top layer of Ge, where the dopant replaces only Si, whose outermost layer is the buried second one", "note": "Its own record lists a doubt.", "r²SCAN+rVV10": -1.02, "HSE06-D3(BJ)": -0.98, "rev-vdW-DF2": -1.13, "RPBE": -1.06}, {"member": "with its top layer of P, where the dopant replaces only Si, whose outermost layer is the buried second one", "note": "Its own record lists a doubt.", "r²SCAN+rVV10": -0.02, "HSE06-D3(BJ)": -0.01, "rev-vdW-DF2": -0.04, "RPBE": -0.03}, {"member": "with its top layer of Sb, where the dopant replaces only Si, whose outermost layer is the buried second one", "note": "Its own record lists a doubt.", "r²SCAN+rVV10": -0.51, "HSE06-D3(BJ)": -0.39, "rev-vdW-DF2": -0.51, "RPBE": -0.6}, {"member": "with its top two layers of Ge, where the dopant replaces only Si, whose outermost layer is the buried third one", "note": "Its own record lists a doubt.", "r²SCAN+rVV10": -1.04, "HSE06-D3(BJ)": -0.93, "rev-vdW-DF2": -1.08, "RPBE": -1.06}], "agreement": {"margin": 0.03, "all methods but RPBE": {"on_each_member's_sign": {"agree": 5, "disagree": 0, "too_close_to_tell": 1}, "on_each_pair's_order": {"agree": 14, "disagree": 0, "too_close_to_tell": 1}}, "all methods": {"on_each_member's_sign": {"agree": 5, "disagree": 0, "too_close_to_tell": 1}, "on_each_pair's_order": {"agree": 14, "disagree": 0, "too_close_to_tell": 1}}, "HSE06-D3(BJ) against r²SCAN+rVV10": {"on_each_member's_sign": {"agree": 5, "disagree": 0, "too_close_to_tell": 1}, "on_each_pair's_order": {"agree": 14, "disagree": 0, "too_close_to_tell": 1}, "mean_difference": 0.0733, "mean_absolute_difference_as_percent_of_the_mean_size": 8.6, "mean_absolute_difference_in_changes_between_members_as_percent_of_their_mean_size": 5.8}, "rev-vdW-DF2 against r²SCAN+rVV10": {"on_each_member's_sign": {"agree": 5, "disagree": 0, "too_close_to_tell": 1}, "on_each_pair's_order": {"agree": 14, "disagree": 0, "too_close_to_tell": 1}, "mean_difference": 0.00667, "mean_absolute_difference_as_percent_of_the_mean_size": 8.6, "mean_absolute_difference_in_changes_between_members_as_percent_of_their_mean_size": 11.5}, "RPBE against r²SCAN+rVV10": {"on_each_member's_sign": {"agree": 5, "disagree": 0, "too_close_to_tell": 1}, "on_each_pair's_order": {"agree": 14, "disagree": 0, "too_close_to_tell": 1}, "mean_difference": 0.00333, "mean_absolute_difference_as_percent_of_the_mean_size": 9.3, "mean_absolute_difference_in_changes_between_members_as_percent_of_their_mean_size": 11.6}}}, {"quantity": "the segregation energy from a deep layer to the lowest site in the second outermost layer of the atoms that it replaces, with any cover left in place, in eV", "methods_and_checks": ["Plane-wave PAW DFT on slabs in the DFT code, with no zero-point terms. The structures were relaxed with r²SCAN+rVV10, and any other method is a single point on those. This sort of step missed our check against measurements. Against 6 measured segregation enthalpies on Si(001) and Ge(001), r²SCAN+rVV10 was off by 0.29 eV on average (53% of their mean size), and too low in 4. On the same structures the error was 0.30 eV (53%) in HSE06-D3(BJ), 0.26 eV (47%) in rev-vdW-DF2, 0.28 eV (51%) in RPBE. Of 9 differences over 0.3 eV between those cases, r²SCAN+rVV10 had the right sign in 8, and was off by 0.39 eV (72%) on average. The references are all one laboratory's, from growth that may not have reached equilibrium, and no compound was checked. RPBE has no dispersion term, so can put a state that dispersion binds, as it does a large adsorbed molecule, far too high. The methods' agreement is therefore also counted without it. "], "members": [{"member": "the crystal's own", "note": "Its own record lists a doubt.", "r²SCAN+rVV10": -0.99, "HSE06-D3(BJ)": -0.88, "rev-vdW-DF2": -0.99, "RPBE": -0.99}, {"member": "with its top layer of As, where the dopant replaces only Si, whose outermost layer is the buried second one", "note": "Its own record lists a doubt.", "r²SCAN+rVV10": -0.68, "HSE06-D3(BJ)": -0.71, "rev-vdW-DF2": -0.72, "RPBE": -0.62}, {"member": "with its top layer of Ge, where the dopant replaces only Si, whose outermost layer is the buried second one", "note": "Its own record lists a doubt. On a finer k-mesh, r²SCAN+rVV10 gives -1.24 eV. The program warned of one of its states in HSE06-D3(BJ).", "r²SCAN+rVV10": -1.18, "HSE06-D3(BJ)": -1.1, "rev-vdW-DF2": -1.21, "RPBE": -1.1}, {"member": "with its top layer of P, where the dopant replaces only Si, whose outermost layer is the buried second one", "note": "Its own record lists a doubt. The program warned of one of its states in HSE06-D3(BJ).", "r²SCAN+rVV10": -0.95, "HSE06-D3(BJ)": -1.0, "rev-vdW-DF2": -0.97, "RPBE": -0.86}, {"member": "with its top layer of Sb, where the dopant replaces only Si, whose outermost layer is the buried second one", "note": "Its own record lists a doubt.", "r²SCAN+rVV10": -0.49, "HSE06-D3(BJ)": -0.52, "rev-vdW-DF2": -0.44, "RPBE": -0.43}, {"member": "with its top two layers of Ge, where the dopant replaces only Si, whose outermost layer is the buried third one", "note": "Its own record lists a doubt.", "r²SCAN+rVV10": -1.26, "HSE06-D3(BJ)": -1.0, "rev-vdW-DF2": -1.07, "RPBE": -1.12}], "agreement": {"margin": 0.03, "all methods but RPBE": {"on_each_member's_sign": {"agree": 6, "disagree": 0}, "on_each_pair's_order": {"agree": 12, "disagree": 2, "too_close_to_tell": 1}}, "all methods": {"on_each_member's_sign": {"agree": 6, "disagree": 0}, "on_each_pair's_order": {"agree": 12, "disagree": 2, "too_close_to_tell": 1}}, "HSE06-D3(BJ) against r²SCAN+rVV10": {"on_each_member's_sign": {"agree": 6, "disagree": 0}, "on_each_pair's_order": {"agree": 12, "disagree": 2, "too_close_to_tell": 1}, "mean_difference": 0.0567, "mean_absolute_difference_as_percent_of_the_mean_size": 10.1, "mean_absolute_difference_in_changes_between_members_as_percent_of_their_mean_size": 38.6}, "rev-vdW-DF2 against r²SCAN+rVV10": {"on_each_member's_sign": {"agree": 6, "disagree": 0}, "on_each_pair's_order": {"agree": 13, "disagree": 1, "too_close_to_tell": 1}, "mean_difference": 0.025, "mean_absolute_difference_as_percent_of_the_mean_size": 5.9, "mean_absolute_difference_in_changes_between_members_as_percent_of_their_mean_size": 26.2}, "RPBE against r²SCAN+rVV10": {"on_each_member's_sign": {"agree": 6, "disagree": 0}, "on_each_pair's_order": {"agree": 14, "disagree": 0, "too_close_to_tell": 1}, "mean_difference": 0.0717, "mean_absolute_difference_as_percent_of_the_mean_size": 7.7, "mean_absolute_difference_in_changes_between_members_as_percent_of_their_mean_size": 15.0}}}]}